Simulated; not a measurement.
{"formula": "CsBiMgTe3", "space_group": "P2_1/m", "property": "band gap", "method": {"name": "HSE06, without phonons or spin–orbit coupling, but for the values that name the coupling", "program": "dft", "known_error": "In our tests on 56 compounds of Tl, Pb or Bi, HSE06 without spin–orbit coupling missed the measured gap by 0.5 eV on average, and was usually too wide."}, "notes": ["HSE06's band edges were sought on its k-mesh, at points where the ground state's bands lie at or near their edges, and where its own levels pointed to a narrower gap. So a place that symmetry doesn't fix is usually taken from those bands, and is only rough.", "The change that spin–orbit coupling makes to the gap is from HSE06 made self-consistent with it.", "In our tests on 16 gaps under 4 eV, HSE06 with the coupling was 0.2 eV narrower than measured on average, and it can be 1 eV narrower in an ionic crystal.", "Coordinates of k are in the reciprocal axes of the conventional cell."], "structure": {"cell": {"a": 10.203, "b": 4.57, "c": 10.89, "beta": 109.55}, "sites": [["Cs", "2e", 0.214, 0.25, 0.2498], ["Bi", "2e", 0.6702, 0.25, 0.1234], ["Mg", "2e", 0.0856, 0.25, 0.6136], ["Te", "2e", 0.1171, 0.25, 0.877], ["Te", "2e", 0.5282, 0.25, 0.8373], ["Te", "2e", 0.7981, 0.25, 0.4602]], "relaxed_in": "r²SCAN+rVV10", "starting_structure": "a calculated one from the Alexandria database"}, "values": {"band_gap_eV": 1.98, "gap_type": "indirect", "valence_top_at": "near k = (0, 0.18, 0.5)", "conduction_bottom_at": "zone-boundary point k = (0.5, 0, 0)", "least_direct_gap_eV": 2.24, "least_direct_gap_at": "zone-boundary point k = (0.5, 0, 0)", "band_gap_with_spin_orbit_eV": 1.21, "least_direct_gap_with_spin_orbit_eV": 1.35}, "ground_state": {"method": "r²SCAN+rVV10", "program": "dft", "energy_above_hull_meV_per_atom": 13, "band_gap_eV": 1.72, "band_gap_with_spin_orbit_eV": 1.03, "magnetic_order": "none"}, "run_times": {"this_property": ["HSE06 single point with band energies (12 atoms, 30 k-points, bands at 8 k-points): 28 s on 32 vCPUs (Intel Xeon).", "HSE06 single point with band energies (12 atoms, 12 k-points, bands at 3 k-points): 13 s on 16 vCPUs (Intel Xeon).", "HSE06+SOC single point with band energies (12 atoms, 12 k-points, bands at 3 k-points): 69 s on 32 vCPUs (Intel Xeon).", "Together these used 55 vCPU-minutes."]}}